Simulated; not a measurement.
{"formula": "SrSiO3", "space_group": "Pm-3m", "property": "relaxed structure and formation energy", "method": {"name": "r²SCAN", "program": "dft", "known_error": "On oxides and halides in our tests, it missed measured formation enthalpies by 0.07 eV per atom and volumes by 1% on average. Its competing phases and elements may have used any of our builds. Put on one zero, their energies agreed within 0.13 meV per atom in nine of ten, but about one magnetic run in fifty ended in another state."}, "notes": ["A learned potential took the relaxation's first steps, and DFT finished it. No distortion of lower symmetry was looked for, except any that an order of spins or orbitals brings, so the crystal may be unstable against one.", "The hull is built from a list of measured and predicted phases of these elements, in the same method. Most of those were relaxed by a learned potential and then loosely by DFT, which in a few left the potential's cell as it was.", "The formation energy is relative to fcc Sr (ferromagnetic in r²SCAN, unlike the real metal; the moments lower that metal by about 8 meV per Sr atom), diamond Si and O₂ molecules.", "The gap in r²SCAN is typically 20 to 30% too narrow, by our tests."], "structure": {"cell": {"a": 3.658}, "sites": [["Sr", "1a", 0, 0, 0], ["Si", "1b", 0.5, 0.5, 0.5], ["O", "3c", 0, 0.5, 0.5]], "relaxed_in": "r²SCAN", "before_relaxation": {"source": "a calculated one from the Materials Project", "space_group": "Pm-3m", "cell": {"a": 3.699}, "sites": [["Sr", "1a", 0, 0, 0], ["Si", "1b", 0.5, 0.5, 0.5], ["O", "3c", 0, 0.5, 0.5]]}}, "values": {"formation_energy_eV_per_atom": -2.992, "energy_above_hull_meV_per_atom": 278, "cohesive_energy_eV_per_atom": 5.99, "band_gap_eV": 3.77, "gap_is_direct": false, "least_direct_gap_eV": 4.48, "density_g_per_cm3": 5.55, "volume_Å3_per_atom": 9.79, "magnetic_order": "none", "dimensions_of_bonding": 3, "is_polar": false, "nearest_neighbours_Å": {"Si–O": 1.83, "Sr–O": 2.59}, "neighbours": {"Sr": "12 O at 2.59 Å [SrO₁₂ cuboctahedron]", "Si": "6 O at 1.83 Å [SiO₆ octahedron]", "O": "2 Si at 1.83 Å (180° apart) and 4 Sr at 2.59 Å"}, "shortest_distances_of_other_pairs_Å": {"Sr–Si": 3.17, "Sr–Sr": 3.66, "Si–Si": 3.66}, "lowest_mixture_of_other_formulas": [{"formula": "Sr2SiO4", "space_group": "P2_1/c", "share_of_atoms": 0.7, "formation_energy_eV_per_atom": -3.296, "structure_is_from": "the Materials Project"}, {"formula": "SiO2", "space_group": "P3_221", "share_of_atoms": 0.3, "formation_energy_eV_per_atom": -3.021, "structure_is_from": "the Materials Project"}], "energy_above_that_mixture_meV_per_atom": 222}, "measured": ["Measured on SrSiO3 (hexagonal Sr3Si3O9): density 3.65 g/cm³ (single crystal).", "Measured on SrSiO3 (C2/c): formation enthalpy -1633.9 kJ/mol (298 K).", "Measured on SrSiO3 (C2/c): volume 14.87 Å³/atom (293 K, diffraction).", "Measured on SrSiO3 (C2/c): volume 14.92 Å³/atom (293 K, diffraction)."], "notes_on_the_results": {"notes": ["Through its 12 O, Sr shares faces with 6 Sr and 8 Si, and corners with 12 Sr. Through its 6 O, Si shares faces with 8 Sr, and corners with 6 Si (Si–O–Si 180°).", "The crystal lies 278 meV per atom above another structure of this formula, a measured one (COD 2006166) in space group C2/c. That structure has a formation energy of −3.271 eV per atom and 14.9 Å³ per atom, and is listed with 30 atoms in its primitive cell. On its own mesh of k-points, that structure's gap is 5.3 eV in r²SCAN.", "No moments survive from a start with parallel spins.", "The band gap is indirect, from R to Γ. The least direct gap lies at Γ."]}, "run_times": {"relaxation_and_ground_state": ["r²SCAN single point, 2 runs (5 atoms): 3 s (256 k-points, spin-polarised) and 3 s (686 k-points) on 4 vCPUs (AMD EPYC 9R45).", "r²SCAN relaxation (5 atoms, 256 k-points, 6 steps): 4 s on 4 vCPUs (Intel Xeon 6975P-C).", "r²SCAN single point with band energies, 2 runs (5 atoms, 256 k-points): 3 s (bands at 16 k-points) and 4 s (bands at 72 k-points) on 4 vCPUs.", "Together these used 68 vCPU-seconds."]}}